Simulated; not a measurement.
{"formula": "Ba3Gd2P4S16", "space_group": "Pbcn", "property": "relaxed structure and ground state", "method": {"name": "PBE+D3", "program": "dft", "in_general": "The crystal is relaxed with density functional theory in a plane-wave PAW code, using PBE+D3, with spin. That is PBE, a GGA functional, with the D3(BJ) correction for dispersion forces. DFT starts from a learned potential's guess (PET-MAD or PET-OMat) where that lies near the starting structure, and from the starting structure too where the guess goes far. A few collinear magnetic orders are tried wherever a moment survives, and the relaxation keeps the starting symmetry unless such an order lowers it. All this is at 0 K, for perfectly ordered crystals, without zero-point energy, spin–orbit coupling or a Hubbard U."}, "structure": {"cell": {"a": 18.983, "b": 10.212, "c": 12.57}, "sites": [["Ba", "4c", 0, 0.119, 0.25], ["Ba", "8d", 0.2282, 0.2137, 0.6133], ["Gd", "8d", 0.0742, 0.3711, 0.8881], ["P", "8d", 0.1037, 0.4954, 0.1402], ["P", "8d", 0.1309, 0.0573, 0.9534], ["S", "8d", 0.0157, 0.3863, 0.1005], ["S", "8d", 0.0303, 0.1162, 0.9154], ["S", "8d", 0.0696, 0.3161, 0.6681], ["S", "8d", 0.1463, 0.0659, 0.1167], ["S", "8d", 0.1497, 0.1242, 0.3958], ["S", "8d", 0.1537, 0.4319, 0.2716], ["S", "8d", 0.171, 0.4941, 0.5142], ["S", "8d", 0.1941, 0.2037, 0.8881]], "relaxed_in": "PBE+D3", "starting_structure": "a measured one from the Crystallography Open Database", "before_relaxation": {"space_group": "Pbcn", "cell": {"a": 19.127, "b": 10.28, "c": 12.648}, "sites": [["Ba", "4c", 0, 0.1196, 0.25], ["Ba", "8d", 0.2279, 0.2108, 0.6111], ["Gd", "8d", 0.0737, 0.3714, 0.8871], ["P", "8d", 0.1032, 0.4957, 0.1396], ["P", "8d", 0.131, 0.0597, 0.9517], ["S", "8d", 0.0167, 0.3871, 0.1005], ["S", "8d", 0.032, 0.1165, 0.9139], ["S", "8d", 0.0699, 0.3188, 0.6674], ["S", "8d", 0.1464, 0.0685, 0.1126], ["S", "8d", 0.1505, 0.1185, 0.3946], ["S", "8d", 0.1529, 0.4325, 0.2688], ["S", "8d", 0.1688, 0.4931, 0.5148], ["S", "8d", 0.193, 0.205, 0.8859]]}}, "values": {"volume_Å3_per_atom": 24.37, "density_g_per_cm3": 3.72, "formation_energy_eV_per_atom": -1.254, "band_gap_eV": 1.56, "least_direct_gap_eV": 1.56, "magnetic_order": "antiferromagnetic", "net_spin_moment_μB_per_formula_unit": 0.0, "largest_atomic_spin_moment_μB": 6.89}, "measured": ["The calculation began from the structure of COD 4000672 (Klawitter et al., Chemistry of Materials, 2005, doi:10.1021/cm051860n)."], "notes_on_the_results": {"notes": ["Relaxed Ba₃Gd₂P₄S₁₆: space group Pbcn, 100 atoms in the primitive cell, 24.37 Å³ per atom, 3.72 g/cm³", "Neighbours: Ba1 has 8 S at 3.23 to 3.38 Å. Ba2 has 9 S at 3.20 to 3.52 Å. Gd has 8 S at 2.75 to 3.01 Å. P1 and P2 have 4 S at 2.01 to 2.09 Å. S1 and S3 have 1 P at 2.06 to 2.07 Å, 2 Gd at 2.82 to 3.01 Å and 1 Ba at 3.26 to 3.33 Å. S2 and S6 have 1 P at 2.01 to 2.06 Å, 1 Gd at 2.75 to 2.91 Å and 1 Ba at 3.23 to 3.35 Å. S4 has 1 P at 2.08 Å and 3 Ba (1 at 3.25, 1 at 3.28 and 1 at 3.29 Å). S5 has 1 P at 2.02 Å and 2 Ba at 3.25 and 3.38 Å. S7 and S8 have 1 P at 2.04 to 2.09 Å, 1 Gd at 2.79 to 2.85 Å and 2 Ba at 3.20 to 3.52 Å. The shortest Ba–P distance is 3.81 Å.", "Formation energy: −1.254 eV per atom, from bcc Ba (space group Im-3m), hcp Gd (space group P6_3/mmc, antiferromagnetic in PBE+D3, unlike the real metal), black P (space group Cmce; measured enthalpies usually start from red P or else from white P, which lies higher) and orthorhombic S₈ (space group Fddd).", "Magnetism: undecided, since the lowest states are too close to rank with confidence. One has a net moment of 3.5 μB per formula unit, and the results here are for another, which is antiferromagnetic, with no net moment. Spins are parallel out to 4.47 Å, and opposed in all of the Gd–Gd pairs at 4.77 Å. The spins form (010) layers 2.5 to 2.6 Å apart, two up and two down. The moments within atomic spheres, whose radii are about 0.4 of each atom's shortest bond and so grow with it, are Gd ±6.89 μB. A doubled cell would be over our limit of 160 atoms, so spins that are one cell apart were parallel in every start.", "This is the lowest state found from 25 collinear starts. On the structure relaxed from parallel spins, rougher runs with fewer k-points give the states these energies in meV per Gd, by the share of Gd–Gd pairs that are opposed: this order (none at 4.47 Å, all at 4.77 Å and all at 8.40 Å), −0.5; none at 4.47 Å, all at 4.77 Å and none at 8.40 Å, −0.5; half at 4.47 Å, all at 4.77 Å and half at 8.40 Å, −0.4; 1/4 at 4.47 Å, 3/4 at 4.77 Å and 3/4 at 8.40 Å, −0.4; all at 4.47 Å, all at 4.77 Å and all at 8.40 Å, −0.3; parallel, 0. With the full k-points, and relaxed only where that promised a gain, this state lies 0.5 meV per Gd below parallel spins. Relaxing this order promised next to no gain, so its structure is the one to which the parallel start relaxed. In the rougher runs, an opposed order at −0.3 meV per Gd has a gap in PBE+D3 that is 0.05 eV wider than parallel spins'. The list leaves out further states, from −0.4 up.", "Band gap (PBE+D3): 1.56 eV, direct, at Γ. The conduction bands are as low at the zone-boundary point k = (0, 0.5, 0), to within 0.01 eV. Here k is in the reciprocal axes of the conventional cell."]}, "run_times": {"this_calculation": ["The learned potential PET-OMat, first guess at the structure, which DFT may not use (100 atoms): 11 s on 4 vCPUs (AMD EPYC).", "PBE+D3 single point, 29 runs (100 atoms, spin-polarised): from 30 s (4 k-points, light settings) to 9.2 min (18 k-points) on 16 vCPUs, summing to 53 min.", "PBE+D3 relaxation (100 atoms, 4 k-points, spin-polarised, 8 steps): 4.0 min on 16 vCPUs (Intel Xeon).", "PBE+D3 single point with band energies, 2 runs (100 atoms, 18 k-points, spin-polarised): 3.1 min (bands at 9 k-points) and 6.5 min (bands at 20 k-points) on 16 vCPUs (Intel Xeon).", "s-dftd3, D3 dispersion energies at several volumes (100 atoms): 1 s on 4 vCPUs (AMD EPYC).", "Together these used 18 vCPU-hours."]}}